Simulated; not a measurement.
{"formula": "InGaHfF6", "space_group": "C2", "property": "relaxed structure and formation energy", "method": {"name": "r²SCAN", "program": "dft", "known_error": "On oxides and halides in our tests, it missed measured formation enthalpies by 0.07 eV per atom and volumes by 1% on average. Its competing phases and elements may have used one too. Put on one zero, their energies agreed within 0.13 meV per atom in nine of ten, but about one magnetic run in fifty ended in another state."}, "notes": ["A learned potential took the relaxation's first steps, and DFT finished it. No distortion of lower symmetry was looked for, except any that an order of spins or orbitals brings, so the crystal may be unstable against one.", "The values with spin–orbit coupling rest on a further run, with no atom moved. All the others leave it out.", "The hull is built from a list of measured and predicted phases of these elements, in the same method. Most of those were relaxed by a learned potential and then loosely by DFT, which in a few left the potential's cell as it was.", "In our tests the cohesive energies of 22 transition metals missed by 0.4 eV per atom on average, and a compound carries its elements' errors in proportion.", "A label such as F1 counts that element's sites, in the structure's order.", "Our list of phases has no other structure of this formula, so none was compared.", "The gap of a halide in r²SCAN is typically 25 to 35% too narrow, by our tests."], "caution": "Some of these results are doubtful; see the notes after them.", "values": {"formation_energy_eV_per_atom": -2.958, "energy_above_hull_meV_per_atom": 167, "cohesive_energy_eV_per_atom": 4.83, "band_gap_eV": 3.84, "gap_is_direct": false, "least_direct_gap_eV": 4.27, "density_g_per_cm3": 4.45, "volume_Å3_per_atom": 19.79, "magnetic_order": "none", "formation_energy_with_spin_orbit_eV_per_atom": -2.953, "band_gap_with_spin_orbit_eV": 3.79, "least_direct_gap_with_spin_orbit_eV": 4.21, "dimensions_of_bonding": 3, "is_polar": true, "nearest_neighbours_Å": {"Hf–F": 1.97, "Ga–F": 2.23, "In–F": 2.63}, "neighbours": {"In": "4 F (2 at 2.63 and 2 at 2.70 Å) [InF₄, with angles of 72, 105, 107 and 140°; 2 more F at 3.21 Å]", "Ga": "4 F (2 at 2.23 and 2 at 2.62 Å, the nearest two 82° apart) [GaF₄, all to one side, with angles of 67, 82, 101 and 166°; 2 more F at 3.07 Å]", "Hf": "6 F (2 at 1.97 and 4 at 2.03 Å) [HfF₆ octahedron, angles 84 to 95°]", "F1": "1 Hf at 1.97 Å and 1 In at 2.70 Å (Hf–F–In 144°)", "F2": "1 Hf at 2.03 Å, 1 Ga at 2.62 Å and 1 In at 2.63 Å", "F3": "1 Hf at 2.03 Å and 1 Ga at 2.23 Å (Hf–F–Ga 111°)"}, "shortest_distances_of_other_pairs_Å": {"Ga–Hf": 3.51}, "lowest_mixture_of_other_formulas": [{"formula": "HfF4", "space_group": "P4_2/m", "share_of_atoms": 0.556, "formation_energy_eV_per_atom": -4.076, "structure_is_by_analogy": true}, {"formula": "GaF3", "space_group": "R-3c", "share_of_atoms": 0.296, "formation_energy_eV_per_atom": -2.903, "structure_is_from": "the Materials Project"}, {"formula": "In", "share_of_atoms": 0.111}, {"formula": "Ga", "share_of_atoms": 0.037}], "energy_above_that_mixture_meV_per_atom": 167}, "structure": {"cell": {"a": 6.009, "b": 11.808, "c": 5.027, "beta": 87.19}, "sites": [["In", "2a", 0, 0, 0], ["Ga", "2b", 0, 0.348, 0.5], ["Hf", "2b", 0, 0.6941, 0.5], ["F", "4c", 0.1229, 0.5785, 0.2514], ["F", "4c", 0.1261, 0.8201, 0.2625], ["F", "4c", 0.2034, 0.2063, 0.3262]], "relaxed_in": "r²SCAN", "before_relaxation": {"source": "a calculated one from the Alexandria database", "space_group": "C2", "cell": {"a": 6.3, "b": 11.108, "c": 5.265, "beta": 90.14}, "sites": [["In", "2a", 0, 0, 0], ["Ga", "2b", 0, 0.3335, 0.5], ["Hf", "2b", 0, 0.6667, 0.5], ["F", "4c", 0.1272, 0.5354, 0.2845], ["F", "4c", 0.1347, 0.7966, 0.2862], ["F", "4c", 0.2311, 0.1694, 0.2905]]}}, "notes_on_the_results": {"notes": ["The crystal's relaxation moved far from the starting structure.", "Through its 4 F, In shares corners with 2 Ga and 4 Hf. Through its 4 F, Ga shares edges with 2 Hf, and corners with 2 In. Through its 6 F, Hf shares edges with 2 Ga, and corners with 4 In.", "The formation energy is relative to tetragonal In, α-Ga, hcp Hf and F₂ molecules.", "The HfF₄ in the mixture lies 6 meV per atom below a measured form, which is in space group C2/c (COD 1539700).", "No moments survive from a start with parallel spins.", "The band gap is indirect, from Γ to a point near k = (0.55, 0.04, 0.49). The least direct gap lies at a point near k = (0.46, 0.21, −0.48). Here k is in the reciprocal axes of the conventional cell."]}, "run_times": {"relaxation_and_ground_state": ["The learned potential PET-MAD, first guess at the structure, which DFT may not use (9 atoms): 12 s on 4 vCPUs (Intel Xeon).", "r²SCAN single point, 2 runs (9 atoms): 8 s (32 k-points) and 22 s (48 k-points, spin-polarised) on 4 vCPUs (AMD EPYC).", "r²SCAN relaxation, 2 runs (9 atoms, 48 k-points): 14 s (2 steps) and 51 s (14 steps) on 4 vCPUs (AMD EPYC).", "r²SCAN relaxation (9 atoms, 252 k-points, 2 steps): 13 s on 16 vCPUs (AMD EPYC).", "r²SCAN single point with band energies, 3 runs (9 atoms, 48 k-points): from 13 s (bands at 17 k-points) to 24 s (bands at 106 k-points) on 4 vCPUs (AMD EPYC), summing to 51 s.", "r²SCAN+SOC single point with band energies (9 atoms, 32 k-points, bands at 13 k-points): 15 s on 16 vCPUs (AMD EPYC).", "Together these used 18 vCPU-minutes."]}}